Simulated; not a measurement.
{"formula": "GaAlP2", "space_group": "I-42d", "property": "point defect", "of": {"defect": "Pm on Ga's site"}, "method": {"name": "HSE06 supercell at one k-point, with the atoms held where r²SCAN left them after a search in PBEsol, and corrected for its size, with the 4f electrons of Pm held in the core, as many as Pm³⁺ has", "program": "VASP 6.6.1, with our DFT code for the band gap and the permittivities, and pydefect 0.10.1 for the correction", "known_error": "This sort of defect wasn't checked systematically, but donors' levels deeper than 0.1 eV were 0.3 eV from measured ones on average, and anion vacancies' 0.5 eV; any level at which the 4f shell of Pm gains or loses an electron is missing, and so is any charge that needs one."}, "notes": ["The 4f electrons of Pm are held in the core, so any band edge, level or trapping that they would bring is left out.", "An electron that might trap itself beside it wasn't sought. Only the nearest neighbours are listed, so longer bonds may be left out.", "The remaining notes are on the crystal's structure and ground state.", "The gap in r²SCAN is typically 20 to 30% too narrow, by our tests."], "caution": "Some of these results are doubtful; see the notes after them.", "structure": {"cell": {"a": 5.465, "c": 10.935}, "sites": [["Ga", "4a", 0, 0, 0], ["Al", "4b", 0, 0, 0.5], ["P", "8d", 0.2496, 0.25, 0.125]], "relaxed_in": "r²SCAN", "starting_structure": "a calculated one from the Alexandria database"}, "values": {"host_band_gap_eV": 2.28, "stable_charges": [0], "transition_levels": []}, "ground_state": {"method": "r²SCAN", "program": "our DFT code", "energy_above_hull_meV_per_atom": 4, "magnetic_order": "none"}, "notes_on_the_results": {"notes": ["Charges from +2 to −2 were calculated, in a supercell of 48 atoms whose images lie 10.2 Å apart. There, at one mean-value k-point, away from Γ, VASP relaxed 17 defect structures with PBEsol, and then, with r²SCAN, the best at each charge that the defect held. A relaxation stops, often at its first step in the second functional, once it is predicted to gain under 4 meV more in the first or 8 meV in the second, and that gain is counted. One that runs out of steps may have up to 50 meV left. The size correction (after Kumagai and Oba) uses a static permittivity of 10.4.", "VASP then ran HSE06 on two of the defect's structures and on the perfect cell, with the atoms held. Those are the states that were stable in r²SCAN or might become so, and the hybrid hasn't tested any other charge. The valence-band top is the perfect cell's highest level, moved by r²SCAN's step from its k-point to the true top, and the gap of 2.3 eV is HSE06's by our DFT code.", "The defect is neutral at every Fermi level, with no level found in the gap. No positive state was found to be stable in the gap (though the crossing (+1/0) lies only 0.16 eV inside the valence band). No negative state was found to be stable in the gap.", "Counting from the valence-band top, the study from r²SCAN's energies, in the same gap, has no level in the gap.", "At a charge of 0, it has 4 P at 2.71 Å, where Ga had 4 P at 2.37 Å.", "Another form of this crystal is 1 meV per atom lower, so this one may be unstable to a distortion that this supercell can't hold."]}, "run_times": {"this_property": ["Our DFT code, r²SCAN single point (8 atoms, 75 k-points): 6 s on 4 vCPUs (AMD EPYC).", "Our DFT code, HSE06 single point with band energies (8 atoms, 75 k-points, bands at 3 k-points): 28 s on 16 vCPUs (AMD EPYC).", "Our DFT code, r²SCAN single point with band energies (8 atoms, 147 k-points, bands at 4 k-points): 9 s on 4 vCPUs (AMD EPYC).", "Our DFT code, r²SCAN DFPT Γ-point phonons, permittivity and Born charges with their ground state (8 atoms, 5×5×5 k-mesh, further k-points of its own for the field's response): 27 s on 16 vCPUs (AMD EPYC).", "pydefect, finite-size charge corrections, 23 runs: 2 to 3 s each on 4 vCPUs (AMD EPYC), summing to 50 s.", "Its runs, timed or not, include those on the perfect crystal, and the semilocal search for the defect's structures."]}}